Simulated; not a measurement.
{"formula": "Sc3ZrMn8", "space_group": "P1", "property": "magnetic ground state among collinear orders", "method": {"name": "r²SCAN", "program": "dft", "known_error": "On metals of V to Ni other than oxides and halides in our tests, it told rightly whether a magnet has a net moment or is an antiferromagnet in 82 of 96, made strong magnets' net moments 14% too large on average, and gave moments to 13 of 22 that have no magnetic order. Its competing phases and elements may have used any of our builds. Put on one zero, their energies agreed within 0.13 meV per atom in nine of ten, but about one magnetic run in fifty ended in another state."}, "notes": ["The moments are spins alone, and a site's is that within a sphere whose radius is about 0.4 of its atom's shortest bond.", "A label such as Mn8 counts that element's sites, in the structure's order.", "Moments that are too large can reverse the polarisation's sign, as they do in iron.", "In our tests r²SCAN made most magnetic metals' net moments too large, a few by over half. A weak moment can be several times too large, and even a large one may not be real.", "r²SCAN's large moments on Mn made several metals' volumes over 5% too large in our tests."], "caution": "Some of these results are doubtful; see the notes after them.", "structure": {"cell": {"a": 5.178, "b": 5.234, "c": 8.988, "alpha": 74.05, "beta": 73.36, "gamma": 60.36}, "sites": [["Sc", "1a", 0, 0, 0], ["Sc", "1a", 0.1514, 0.1295, 0.6229], ["Sc", "1a", 0.624, 0.6284, 0.1245], ["Zr", "1a", 0.5295, 0.501, 0.4953], ["Mn", "1a", 0.074, 0.5658, 0.3123], ["Mn", "1a", 0.0779, 0.0643, 0.3126], ["Mn", "1a", 0.078, 0.5643, 0.809], ["Mn", "1a", 0.3021, 0.3146, 0.0606], ["Mn", "1a", 0.5745, 0.0666, 0.3129], ["Mn", "1a", 0.5761, 0.0652, 0.8098], ["Mn", "1a", 0.5771, 0.5646, 0.8096], ["Mn", "1a", 0.8431, 0.8169, 0.5616]], "relaxed_in": "r²SCAN", "starting_structure": "a calculated one from the Alexandria database"}, "values": {"magnetic_order": "ferrimagnetic", "kind_of_order_is_decided_in_this_method": false, "net_moment_μB_per_formula_unit": 0.65, "magnetisation_T": 0.038, "site_moments_μB": {"Mn8": 3.34, "Mn4": 3.43, "Mn7": 3.44, "Mn3": -3.22, "Mn6": -3.34, "Mn2": -3.19, "Mn5": 3.41, "Mn1": -3.3}, "spin_polarisation_at_fermi_level_percent": -13, "list_of_orders": [{"order": "spins opposed in 2/3 of the Mn–Mn pairs at 2.61 Å, 2/3 at 4.49 Å and 2/3 at 4.52 Å", "energy_meV_per_magnetic_atom": -186}, {"order": "the ground state's order (spins opposed in 2/3 of the Mn–Mn pairs at 2.61 Å, 1/3 at 4.49 Å and 62% at 4.52 Å)", "energy_meV_per_magnetic_atom": -184}, {"order": "spins opposed in 7/12 of the Mn–Mn pairs at 2.61 Å, 1/3 at 4.49 Å and 52% at 4.52 Å", "energy_meV_per_magnetic_atom": -139}, {"order": "spins opposed in 1/4 of the Mn–Mn pairs at 2.61 Å, none at 4.49 Å and 2/7 at 4.52 Å", "energy_meV_per_magnetic_atom": -73}, {"order": "parallel spins on Mn with Sc and Zr opposed", "energy_meV_per_magnetic_atom": 0}]}, "ground_state": {"method": "r²SCAN", "program": "dft", "energy_above_hull_meV_per_atom": 24}, "notes_on_the_results": {"notes": ["By their coarse meshes of k-points, the list's energies can be several meV off.", "The polarisation is averaged over about 0.1 eV, and is negative since it favours the minority spin.", "The crystal's relaxation began in space group R3m with 12 atoms in the primitive cell, and didn't keep that symmetry.", "The magnetic order is undecided, since the lowest states are too close to rank with confidence. One of them has a net moment of 4.1 μB per formula unit, and the values are for another. Spins are opposed in all of the Mn3–Mn8 pairs at 2.55 Å and in all of the Mn3–Mn4 pairs at 2.56 Å.", "This is the lowest state found from 65 collinear starts. The list's distances and energies, per Mn, are from rougher runs with fewer k-points, on one structure from earlier in the search, far from the final one. With the two compared states relaxed and with the full k-points, this state lies 43 meV per Mn below the state that parallel spins led to. The order that is lowest in the list ends 0.8 meV per Mn above this one. Some spins of a parallel start turned over by themselves, so there is no relaxed parallel state to compare with. The list leaves out further states, from −51 up."]}}